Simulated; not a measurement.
{"series": "Loss of X from RhX3 as a radical, in the gas", "what_changes": "the ligand X", "about": "These values are gathered from the members' own records, and the series may have further members that aren't given here. A pair of members is compared in the methods that have both. The methods disagree on it if two put it in opposite orders, each by more than any stated margin, and it's otherwise too close to tell if one is within that margin. Signs are counted likewise. A percentage is null where the mean size is within the margin. Agreement between methods doesn't show that they're right.", "quantities": [{"quantity": "the reaction's enthalpy at 298 K, in kJ/mol", "methods_and_checks": ["Single points, in Gaussian bases, on PBE0-D3(BJ) structures, with shared vibrational and spin–orbit terms. CCSD(T) is in a triple-zeta basis, with MP2's correction to quadruple zeta. A member may never have been made. The check that follows covers only the members that are marked as within it. On 30 measured transition metals' bond enthalpies (nearly all to F, Cl or methyl, and none of them to Zr or Hf), ωB97M-V is off by a mean of 18 kJ/mol (4.8%), and passes the marks that were set beforehand."], "members": [{"member": "Rh(allyl)3 (X = allyl, allyl)", "note": "The reaction energy by ωB97M(2) lies 39 kJ/mol outside the range of ωB97M-V, PBE0-D3(BJ) and r²SCAN-D4. Either side may be wrong, as where one determinant describes a species badly. The DFT code warned of allyl in CCSD(T) (reference not lowest), so that method's value is less sure.", "ωB97M-V": 203.5, "PBE0-D3(BJ)": 195.9, "r²SCAN-D4": 191.0, "ωB97M(2)": 242.4, "CCSD(T)": 227.3}, {"member": "RhF3 (X = F)", "note": "The DFT code warned of RhF3 in CCSD(T) (reference not lowest), so that method's value is less sure. The DFT code warned of RhF2 in CCSD(T) (reference not lowest), so that method's value is less sure.", "ωB97M-V": 234.0, "PBE0-D3(BJ)": 245.6, "r²SCAN-D4": 299.4, "ωB97M(2)": 247.5, "CCSD(T)": 238.8}, {"member": "RhCl3 (X = Cl)", "note": "The methods disagree on the spin of RhCl3: the triplet is lower in PBE0-D3(BJ) and r²SCAN-D4. Every value is for the singlet. The DFT code warned of RhCl2 in CCSD(T) (reference not lowest), so that method's value is less sure.", "ωB97M-V": 190.3, "PBE0-D3(BJ)": 199.5, "r²SCAN-D4": 231.6, "ωB97M(2)": 212.4, "CCSD(T)": 201.4}, {"member": "RhBr3 (X = Br)", "note": "ωB97M-V's reaction energy is 30 kJ/mol below CCSD(T)'s 203 (both electronic), so the main value is unsure. The methods disagree on the spin of RhBr3: the triplet is lower in PBE0-D3(BJ) and r²SCAN-D4. Every value is for the singlet. The methods disagree on the spin of RhBr3: the quintet is lower in r²SCAN-D4. Every value is for the singlet. The DFT code warned of RhBr2 in CCSD(T) (reference not lowest), so that method's value is less sure.", "ωB97M-V": 154.8, "PBE0-D3(BJ)": 172.5, "r²SCAN-D4": 201.5, "ωB97M(2)": 194.0, "CCSD(T)": 184.7}, {"member": "RhI3 (X = I)", "note": "ωB97M-V's reaction energy is 42 kJ/mol below CCSD(T)'s 225 (both electronic), so the main value is unsure. In ωB97M-V the doublet of RhI2 is only 4 kJ/mol higher, which is too little to be sure of its spin. CCSD(T) is unsure for RhI2, whose T1 diagnostic is 0.044. The DFT code warned of RhI2 in CCSD(T) (reference not lowest), so that method's value is less sure.", "ωB97M-V": 144.5, "PBE0-D3(BJ)": 161.8, "r²SCAN-D4": 176.5, "ωB97M(2)": 195.8, "CCSD(T)": 187.0}, {"member": "Rh(OAc)3 (X = OAc, acetato)", "note": "The DFT code warned of Rh(OAc)2 in r²SCAN-D4 (unstable start), so that method's value is less sure. The DFT code warned of OAc in CCSD(T) (other roots, reference not lowest), so that method's value is less sure.", "ωB97M-V": 297.1, "PBE0-D3(BJ)": 281.8, "r²SCAN-D4": 301.3, "ωB97M(2)": 318.3, "CCSD(T)": 313.3}, {"member": "Rh(acac)3 (X = acac, acetylacetonato)", "ωB97M-V": 276.9, "PBE0-D3(BJ)": 276.4, "r²SCAN-D4": 308.8, "ωB97M(2)": 309.0}, {"member": "Rh(tfac)3 (X = tfac, trifluoroacetylacetonato)", "ωB97M-V": 285.2, "PBE0-D3(BJ)": 285.0, "r²SCAN-D4": 321.1, "ωB97M(2)": 318.0}, {"member": "Rh(hfac)3 (X = hfac, hexafluoroacetylacetonato)", "ωB97M-V": 293.9, "PBE0-D3(BJ)": 295.8, "r²SCAN-D4": 333.5, "ωB97M(2)": 327.2}, {"member": "Rh(thd)3 (X = thd, 2,2,6,6-tetramethyl-3,5-heptanedionato)", "ωB97M-V": 307.3, "PBE0-D3(BJ)": 303.0, "r²SCAN-D4": 326.5, "ωB97M(2)": 335.6}, {"member": "Rh(acnac)3 (X = acnac, 4-methylamino-3-penten-2-onato)", "ωB97M-V": 283.7, "PBE0-D3(BJ)": 272.5, "r²SCAN-D4": 288.2, "ωB97M(2)": 309.6}, {"member": "Rh(Me-amd)3 (X = Me-amd, N,N'-dimethylacetamidinato)", "ωB97M-V": 235.6, "PBE0-D3(BJ)": 232.5, "r²SCAN-D4": 232.4, "ωB97M(2)": 258.6}, {"member": "Rh(iPr-amd)3 (X = iPr-amd, N,N'-diisopropylacetamidinato)", "ωB97M-V": 279.0, "PBE0-D3(BJ)": 259.2, "r²SCAN-D4": 258.6, "ωB97M(2)": 292.9}, {"member": "Rh(dmap)3 (X = dmap, 1-dimethylamino-2-propoxo)", "ωB97M-V": 203.4, "PBE0-D3(BJ)": 173.5, "r²SCAN-D4": 176.3, "ωB97M(2)": 223.6}], "agreement": {"margin": 4.0, "all methods": {"on_each_member's_sign": {"agree": 14, "disagree": 0}, "on_each_pair's_order": {"agree": 72, "disagree": 11, "too_close_to_tell": 8}}, "PBE0-D3(BJ) against ωB97M-V": {"on_each_member's_sign": {"agree": 14, "disagree": 0}, "on_each_pair's_order": {"agree": 81, "disagree": 1, "too_close_to_tell": 9}, "mean_difference": -2.44, "mean_absolute_difference_as_percent_of_the_mean_size": 4.4, "mean_absolute_difference_in_changes_between_members_as_percent_of_their_mean_size": 25.6}, "r²SCAN-D4 against ωB97M-V": {"on_each_member's_sign": {"agree": 14, "disagree": 0}, "on_each_pair's_order": {"agree": 73, "disagree": 10, "too_close_to_tell": 8}, "mean_difference": 18.4, "mean_absolute_difference_as_percent_of_the_mean_size": 11.3, "mean_absolute_difference_in_changes_between_members_as_percent_of_their_mean_size": 51.7}, "ωB97M(2) against ωB97M-V": {"on_each_member's_sign": {"agree": 14, "disagree": 0}, "on_each_pair's_order": {"agree": 83, "disagree": 0, "too_close_to_tell": 8}, "mean_difference": 28.3, "mean_absolute_difference_as_percent_of_the_mean_size": 11.7, "mean_absolute_difference_in_changes_between_members_as_percent_of_their_mean_size": 19.2}, "CCSD(T) against ωB97M-V": {"on_each_member's_sign": {"agree": 6, "disagree": 0}, "on_each_pair's_order": {"agree": 14, "disagree": 0, "too_close_to_tell": 1}, "mean_difference": 21.4, "mean_absolute_difference_as_percent_of_the_mean_size": 10.5, "mean_absolute_difference_in_changes_between_members_as_percent_of_their_mean_size": 24.9}}}, {"quantity": "the length of the bond that breaks, in Å", "methods_and_checks": ["Relaxed in PBE0-D3(BJ), in the DFT code. On 33 measured gas-phase bond lengths, PBE0-D3(BJ) is off by a mean of 0.009 Å (0.5%), and passes the marks that were set beforehand."], "members": [{"member": "RhF3 (X = F)", "PBE0-D3(BJ)": 1.845}, {"member": "RhCl3 (X = Cl)", "PBE0-D3(BJ)": 2.152}, {"member": "RhBr3 (X = Br)", "PBE0-D3(BJ)": 2.287}, {"member": "RhI3 (X = I)", "PBE0-D3(BJ)": 2.46}]}]}